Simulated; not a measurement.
{"formula": "Pt2SnSi", "space_group": "Pmmn", "property": "orbital make-up of the electronic states", "method": {"name": "r²SCAN, with Löwdin's projections of the states", "program": "our DFT code", "known_error": "In our tests on 61 crystals, our DFT code and VASP agreed within 0.05 eV on a centre and 1 point on a share nine times in ten, but another choice of orbitals often changes a share by 10 to 60% of itself, and typically moves a centre by 0.1 eV, or by 0.3 for an early metal's d and 0.7 for a metal's p."}, "notes": ["Our DFT code projects the states on free atoms' orbitals, made orthogonal by Löwdin's method, and our own script averages over energy, so counts and shares are approximate.", "A shell's centre is the mean energy of the middle 80% of its filled states, over all its element's atoms, and its marks are the means around their 10% and 90% points. Its count includes its share of the bonds, so a formally empty shell has one too.", "Energies are from the Fermi level, and states are counted down to −12 eV, or −17 for Sn 5s, Sn 5p and Si 3p. A shell may have gaps between its marks, so its centre is a mean and needn't be a level. Weight in a distant band can pull a mark far out, and the centre too.", "Densities of states are of both spins, and are converged to about 5%, except beside narrow peaks and in dips. Those at the Fermi level are averaged over about 0.1 eV, so beside a steep edge they take in its tail.", "The rest of the states lies in shells that aren't named, such as most elements' outer s, or in no orbital, as between the atoms. Most metals' empty p shells aren't projected on, so their neighbours' counts and shares take in part of that weight.", "These states are calculated without spin–orbit coupling, which would split Pt 5d and Sn 5p."], "values": {"filled_shells": {"Pt 5d": {"electrons_per_atom": 9.0, "centre_eV": -4.36, "lower_mark_eV": -6.7, "upper_mark_eV": -2.4}, "Sn 5s": {"electrons_per_atom": 1.5, "centre_eV": -7.73, "lower_mark_eV": -10.3, "upper_mark_eV": -2.0}, "Sn 5p": {"electrons_per_atom": 2.5, "centre_eV": -4.06, "lower_mark_eV": -8.1, "upper_mark_eV": -0.7}, "Si 3p": {"electrons_per_atom": 2.7, "centre_eV": -4.66, "lower_mark_eV": -7.7, "upper_mark_eV": -0.8}}, "states_at_the_fermi_level_per_eV_per_atom": 0.31, "mean_states_per_eV_per_atom_in_ranges_from_the_fermi_level": {"−1.5 to 0 eV": 0.33, "−0.3 to 0 eV": 0.31, "0 to 0.3 eV": 0.32, "0 to 1.5 eV": 0.34}, "shares_at_the_fermi_level_percent": {"Pt 5d": 33, "Sn 5p": 27, "Si 3p": 23, "Sn 5s": 6, "the rest": 11}, "states_at_the_fermi_level_per_eV_per_atom_of_its_element": {"Pt 5d": 0.2, "Sn 5s": 0.077, "Sn 5p": 0.33, "Si 3p": 0.28}}, "structure": {"origin_choice": 2, "cell": {"a": 3.89, "b": 5.409, "c": 6.828}, "sites": [["Pt", "4e", 0.25, 0.0044, 0.2134], ["Sn", "2a", 0.25, 0.25, 0.5809], ["Si", "2b", 0.25, 0.75, 0.9161]], "relaxed_in": "r²SCAN", "starting_structure": "a calculated one from the Alexandria database"}, "ground_state": {"method": "r²SCAN", "program": "our DFT code", "energy_above_hull_meV_per_atom": 32, "magnetic_order": "none"}, "notes_on_the_results": {"notes": ["Within 1.5 eV of the Fermi level the density of states, per eV and atom and averaged over about 0.1 eV, is highest (0.43) at +0.55 eV. Within 1.5 eV of the Fermi level it is lowest (0.26) at +1.20 eV.", "The remaining notes are on the crystal's structure and ground state.", "The crystal's relaxation began in space group P2_1/m with 8 atoms in the primitive cell, and ended within 0.03 Å of the higher symmetry of space group Pmmn."]}, "run_times": {"this_property": ["Our DFT code, r²SCAN single point with density of states (8 atoms, 315 k-points, 2,040-point k-mesh for the density of states): 29 s on 16 vCPUs (AMD EPYC)."]}}